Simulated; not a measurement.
{"formula": "C3H10CdNO7P", "space_group": "Cc", "property": "effective masses", "method": {"name": "r²SCAN+rVV10 without spin–orbit coupling or phonons, as the bare bands' conductivity masses, averaged over each edge's carriers at 300 K", "program": "The DFT code and BoltzTraP2 26.3.1", "known_error": "We have no test on bands as narrow as its holes', whose masses depend strongly on the functional, and whose real carriers often hop as small polarons, while in our tests the electrons' masses of 12 semiconductors were 8% off HSE06's."}, "notes": ["A carrier's mass is the harmonic mean over directions.", "The distance to the next band is the least at one k-point, among the states within 0.1 eV of the edge.", "Coordinates of k are in the reciprocal axes of the conventional cell.", "The remaining notes are on the crystal's structure and ground state.", "The gap in r²SCAN+rVV10 is typically 20 to 30% too narrow, by our tests."], "structure": {"cell": {"a": 9.737, "b": 4.888, "c": 16.688, "beta": 93.57}, "sites": [["N", "4a", 0.0018, 0.2054, -0.0004], ["H", "4a", 0.021, 0.06, 0.0445], ["H", "4a", 0.0632, 0.0038, 0.896], ["H", "4a", 0.0663, 0.2878, 0.2208], ["H", "4a", 0.0991, 0.4736, 0.4414], ["H", "4a", 0.2108, 0.2722, 0.9862], ["H", "4a", 0.1966, 0.3401, 0.7551], ["H", "4a", 0.2354, 0.0965, 0.8135], ["H", "4a", 0.4131, 0.3706, 0.9355], ["H", "4a", 0.4136, 0.193, 0.515], ["H", "4a", 0.4518, 0.3655, 0.7679], ["Cd", "4a", 0.3397, 0.0799, 0.1785], ["C", "4a", 0.1198, 0.3973, 0.9942], ["C", "4a", 0.378, 0.265, 0.3656], ["C", "4a", 0.468, 0.4407, 0.423], ["P", "4a", 0.1415, 0.3989, 0.5859], ["O", "4a", 0.0008, 0.2671, 0.5964], ["O", "4a", 0.1793, 0.395, 0.1522], ["O", "4a", 0.1849, 0.1447, 0.7622], ["O", "4a", 0.2528, 0.1883, 0.5726], ["O", "4a", 0.3267, 0.052, 0.3922], ["O", "4a", 0.3599, 0.3579, 0.2951], ["O", "4a", 0.4883, 0.1843, 0.7542]], "relaxed_in": "r²SCAN+rVV10", "starting_structure": "a measured one from the Crystallography Open Database"}, "values": {"electron_mass_mₑ": 1.3, "electron_masses_by_direction_mₑ": {"at 4° from the normal to the bc plane": 0.82, "along b": 1.1, "at 4° from c": 5.9}, "electron_density_of_states_mass_mₑ": 1.5, "effective_density_of_conduction_states_at_300_K_per_cm3": 4.6e+19, "conduction_bottom_at": "Γ", "distance_to_the_next_conduction_band_eV": 0.0, "hole_mass_mₑ": 8.8, "hole_masses_by_direction_mₑ": {"normal to the bc plane": 3.9, "along b": 18, "along c": 38}, "hole_density_of_states_mass_mₑ": 12, "effective_density_of_valence_states_at_300_K_per_cm3": 9.9e+20, "valence_top_at": "zone-boundary point k = (1, 0, 0)", "distance_to_the_next_valence_band_eV": 0.0}, "ground_state": {"method": "r²SCAN+rVV10", "program": "dft", "energy_above_hull_meV_per_atom": 112, "magnetic_order": "none"}, "run_times": {"this_property": ["r²SCAN+rVV10 single point with band energies, 6 runs (46 atoms, 24 k-points): from 11 s (bands at 5 k-points) to 1.9 min (bands at 320 k-points) on 16 vCPUs (AMD EPYC), summing to 6.6 min.", "BoltzTraP2, band interpolation and Boltzmann transport (46 atoms, 9 bands, 569 irreducible k-points): 25 s on 4 vCPUs (Intel Xeon).", "Together these used 1.8 vCPU-hours."]}}